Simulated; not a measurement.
{"formula": "Sr3Cu2Fe2O5Se2", "space_group": "I4/mmm", "property": "band gap", "method": {"name": "HSE06, without phonons or spin–orbit coupling", "program": "dft", "known_error": "In our tests on 44 magnetic insulators of 3d metals, HSE06 missed the measured gap, mostly an edge of absorption, by 0.7 eV on average, and was usually too wide."}, "notes": ["Whether the gap is direct is judged in the zone of the magnetic cell, which is twice as large as the crystal's primitive cell and folds its bands.", "The remaining notes are on the crystal's structure and ground state.", "r²SCAN can choose the wrong magnetic order, or give one to a crystal that really has none."], "structure": {"cell": {"a": 3.943, "c": 27.144}, "sites": [["Sr", "2a", 0, 0, 0], ["Sr", "4e", 0, 0, 0.1367], ["Cu", "4d", 0, 0.5, 0.25], ["Fe", "4e", 0, 0, 0.4311], ["O", "2b", 0, 0, 0.5], ["O", "8g", 0, 0.5, 0.0783], ["Se", "4e", 0, 0, 0.3064]], "relaxed_in": "r²SCAN", "starting_structure": "a calculated one from the Materials Project"}, "values": {"band_gap_eV": 1.97, "gap_type": "indirect, but nearly direct", "least_direct_gap_eV": 1.98}, "ground_state": {"method": "r²SCAN", "program": "dft", "energy_above_hull_meV_per_atom": 0, "band_gap_eV": 0.6, "magnetic_order": "antiferromagnetic"}, "run_times": {"this_property": ["HSE06 single point with band energies (28 atoms, 20 k-points, bands at 3 k-points, spin-polarised): 11 min on 16 vCPUs (Intel Xeon)."]}}